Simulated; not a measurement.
{"formula": "Na2Ag2CuCl6", "space_group": "C2/m", "property": "relaxed structure and formation energy", "method": {"name": "r²SCAN", "program": "dft", "known_error": "On oxides and halides in our tests, it missed measured formation enthalpies by 0.07 eV per atom and volumes by 1% on average. Its competing phases and elements may have used any of our builds. Put on one zero, their energies agreed within 0.13 meV per atom in nine of ten, but about one magnetic run in fifty ended in another state."}, "notes": ["A learned potential took the relaxation's first steps, and DFT finished it. No distortion of lower symmetry was looked for, except any that an order of spins or orbitals brings, so the crystal may be unstable against one.", "The hull is built from a list of measured and predicted phases of these elements, in the same method. Most of those were relaxed by a learned potential and then loosely by DFT, which in a few left the potential's cell as it was.", "In our tests the cohesive energies of 22 transition metals missed by 0.4 eV per atom on average, and a compound carries its elements' errors in proportion.", "A label such as Cl1 counts that element's sites, in the structure's order.", "The formation energy is relative to bcc Na, fcc Ag, fcc Cu and Cl₂ molecules.", "Our list of phases has no other structure of this formula, so none was compared.", "r²SCAN binds monovalent Cu in halides too weakly against divalent Cu and the metal, by 0.3 to 0.5 eV for each Cu atom in our tests against measurement. So it makes the real CuCl, CuBr and CuI unstable, and halides with less Cu too stable.", "Its gap is called direct or indirect in the zone of the magnetic cell, which is twice as large as the crystal's primitive cell and folds its bands.", "r²SCAN can choose the wrong magnetic order, or give one to a crystal that really has none."], "caution": "Some of these results are doubtful; see the notes after them.", "structure": {"cell": {"a": 6.742, "b": 11.632, "c": 6.571, "beta": 108.09}, "sites": [["Na", "4g", 0, 0.3341, 0], ["Ag", "4h", 0, 0.1816, 0.5], ["Cu", "2a", 0, 0, 0], ["Cl", "4i", 0.2095, 0, 0.7907], ["Cl", "8j", 0.23, 0.1591, 0.2449]], "relaxed_in": "r²SCAN", "before_relaxation": {"source": "a calculated one from the Alexandria database", "space_group": "C2/m", "cell": {"a": 6.831, "b": 11.901, "c": 6.663, "beta": 106.56}, "sites": [["Na", "4g", 0, 0.3352, 0], ["Ag", "4h", 0, 0.1835, 0.5], ["Cu", "2a", 0, 0, 0], ["Cl", "4i", 0.215, 0, 0.7997], ["Cl", "8j", 0.221, 0.162, 0.2475]]}}, "values": {"formation_energy_eV_per_atom": -1.17, "energy_above_hull_meV_per_atom": 32, "cohesive_energy_eV_per_atom": 2.95, "band_gap_eV": 0.36, "gap_is_direct": false, "least_direct_gap_eV": 0.41, "density_g_per_cm3": 3.65, "volume_Å3_per_atom": 22.27, "magnetic_order": "antiferromagnetic", "kind_of_order_is_decided_in_this_method": true, "net_moment_μB_per_formula_unit": 0.0, "dimensions_of_bonding": 3, "is_polar": false, "nearest_neighbours_Å": {"Cu–Cl": 2.26, "Ag–Cl": 2.63, "Na–Cl": 2.76}, "neighbours": {"Na": "6 Cl (2 at 2.76, 2 at 2.78 and 2 at 2.79 Å) [NaCl₆ octahedron, angles 77 to 100°]", "Ag": "6 Cl (2 at 2.63, 2 at 2.77 and 2 at 2.90 Å) [AgCl₆ octahedron, uneven bonds, angles 77 to 96°]", "Cu": "6 Cl (2 at 2.26 and 4 at 2.62 Å, the nearest two 180° apart) [CuCl₆ octahedron, uneven bonds]", "Cl1": "1 Cu at 2.26 Å, 2 Na at 2.79 Å and 2 Ag at 2.90 Å", "Cl2": "1 Cu at 2.62 Å, 2 Ag at 2.63 and 2.77 Å and 2 Na at 2.76 and 2.78 Å"}, "shortest_distances_of_other_pairs_Å": {"Ag–Ag": 3.73, "Na–Ag": 3.73, "Na–Na": 3.86, "Na–Cu": 3.88, "Ag–Cu": 3.91}, "lowest_mixture_of_other_formulas": [{"formula": "AgCl", "space_group": "Fm-3m", "share_of_atoms": 0.364, "formation_energy_eV_per_atom": -0.642, "structure_is_from": "the Materials Project"}, {"formula": "NaCl", "space_group": "Fm-3m", "share_of_atoms": 0.364, "formation_energy_eV_per_atom": -2.098, "structure_is_from": "the Materials Project"}, {"formula": "CuCl2", "space_group": "C2/m", "share_of_atoms": 0.273, "formation_energy_eV_per_atom": -0.755, "structure_is_from": "the Materials Project"}], "energy_above_that_mixture_meV_per_atom": 32}, "notes_on_the_results": {"notes": ["Through its 6 Cl, Na shares edges with 3 Na, 4 Ag and 3 Cu, and corners with 4 Ag. Through its 6 Cl, Ag shares edges with 4 Na, 3 Ag and 2 Cu, and corners with 4 Na and 2 Cu. Through its 6 Cl, Cu shares edges with 6 Na and 4 Ag, and corners with 4 Ag.", "Without a U, the gap in r²SCAN of a compound with moments on an open d shell can be several times too narrow."]}, "run_times": {"relaxation_and_ground_state": ["The learned potential PET-MAD, first guess at the structure, which DFT may not use (11 atoms): 11 s on 4 vCPUs (Intel Xeon).", "r²SCAN single point, 4 runs (11 atoms): from 7 s (60 k-points, light settings) to 22 s (36 k-points, spin-polarised) on 4 vCPUs, summing to 60 s.", "r²SCAN single point, 9 runs (spin-polarised): from 7 s (11 atoms, 192 k-points) to 38 s (22 atoms, 32 k-points, light settings) on 16 vCPUs, summing to 2.4 min.", "r²SCAN relaxation (11 atoms, 180 k-points, spin-polarised, 6 steps): 19 s on 16 vCPUs (Intel Xeon).", "r²SCAN single point with band energies, 3 runs (22 atoms, 96 k-points, spin-polarised): from 47 s (bands at 30 k-points) to 65 s (bands at 57 k-points) on 16 vCPUs, summing to 2.7 min.", "Together these used 91 vCPU-minutes."]}}